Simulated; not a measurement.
{"formula": "TiPt6Zn5", "space_group": "C2/m", "property": "plasma frequency and Fermi velocity", "method": {"name": "r²SCAN", "program": "The DFT code and BoltzTraP2 26.3.1", "known_error": "In our tests on 28 metals, its plasma frequencies missed the measured ones by 13% in the median and were mostly too high, most of all in the magnets Fe and FeSn, at 1.7 and 2.6 times the measured."}, "notes": ["BoltzTraP2 interpolated the bands from 2651 irreducible k-points. The sums over the Fermi surface are at 300 K, without spin–orbit coupling. The plasma frequency is Drude's, unscreened. All electrons are taken to have one mean free path λ, which isn't calculated. Correlations that make electrons heavier are left out."], "structure": {"cell": {"a": 13.408, "b": 5.683, "c": 4.558, "beta": 96.86}, "sites": [["Ti", "2a", 0, 0, 0], ["Pt", "4h", 0, 0.2524, 0.5], ["Pt", "8j", 0.1653, 0.2512, 0.1527], ["Zn", "2b", 0, 0.5, 0], ["Zn", "4i", 0.1657, 0, 0.6514], ["Zn", "4i", 0.3309, 0, 0.3446]], "relaxed_in": "r²SCAN", "starting_structure": "a calculated one from the Alexandria database"}, "values": {"plasma_frequency_eV": 4.23, "rms_fermi_velocity_1e5_m_per_s": 6.32, "resistivity_times_mean_free_path_1e-16_ohm_m2": 18.8, "lowest_plasma_frequency_eV": 3.41, "highest_plasma_frequency_eV": 5.45, "resistivity_times_mean_free_path_along_best_axis_1e-16_ohm_m2": 12.8, "resistivity_times_mean_free_path_along_worst_axis_1e-16_ohm_m2": 25.0}, "ground_state": {"method": "r²SCAN", "program": "dft", "energy_above_hull_meV_per_atom": 3, "magnetic_order": "none"}, "notes_on_the_results": {"notes": ["The plasma frequency is 5.45 eV at 26° from the normal to the ab plane, 3.52 along b and 3.41 at 8° from [10−1], with a root mean square of 4.23. On their own k-mesh, these sums have 0.25 states per eV and atom at the Fermi level.", "The resistivity times λ is 12.8 × 10⁻¹⁶ Ω m² at 24° from the normal to the ab plane, 24.0 along b and 25.0 at 6° from [10−1], with a harmonic mean of 18.8."]}, "run_times": {"this_property": ["r²SCAN single point with band energies, 9 runs (12 atoms, 270 k-points): from 13 s (bands at 131 k-points) to 35 s (bands at 935 k-points) on 16 vCPUs (AMD EPYC), summing to 3.9 min.", "BoltzTraP2, band interpolation and Boltzmann transport, 4 runs (12 atoms): from 6 s (5 bands, 131 irreducible k-points) to 38 s (6 bands, 2,651 irreducible k-points) on 4 vCPUs (AMD EPYC), summing to 60 s.", "Together these used 66 vCPU-minutes."]}}